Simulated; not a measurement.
{"material": "AlAs₀.₁₂₅Sb₀.₈₇₅/CdSe on GaAs₀.₂₅Sb₀.₇₅(110)", "family": "junctions between semiconductors of different families", "design": {"substrate": "GaAs0.25Sb0.75", "face": "110", "first": "AlAs0.125Sb0.875", "second": "CdSe"}, "junction": "AlAs₀.₁₂₅Sb₀.₈₇₅/CdSe on GaAs₀.₂₅Sb₀.₇₅(110)", "substrate": "GaAs0.25Sb0.75", "face": "110", "method": "VASP. Each layer is strained to the substrate's lattice and relaxed in r²SCAN+rVV10. Its band edges are HSE06's, plus the shift that spin–orbit coupling gives the valence edge in r²SCAN. A superlattice of the two, relaxed in r²SCAN, lines them up. An alloy's conduction edge is the centre of its lowest unfolded valley. Its valence edge comes from the centre of its cell's three top levels, split again by the standard three-band formula, with its parents' calculated splitting under this strain and the cell's own strength of spin–orbit coupling.", "check_against_measurements": {"summary": "Against 14 measured junctions between families, the barrier for holes missed by 0.38 eV on average and by up to 0.75. Ten have germanium or its tin alloy as one side, six of them from one laboratory, and all ten steps came out too large in size. Only two join a III–V to a II–VI, and both came out about 0.2 eV too small. The other two, with silicon and copper chloride, came out 0.6 eV too small, and silicon-rich layers were left out of these rules after that was seen. Ten were measured on (001), where the offset depends on the interface's make-up, and all were calculated on (110). Barriers for electrons missed by 0.34 on average, their changes were no better than predicting none, and the gaps weren't scored.", "properties": {"barrier for holes": {"bar": "missed, with values 0.38 eV off on average against a bar of 0.34, though its error in a change is 0.17 where predicting no change has 0.49", "least_change_taken_as_resolved": "0.65 eV"}}, "failed": {"barrier for electrons": "an error in a change of 0.34 eV, against a bar of 0.17 and 0.33 for predicting no change"}}, "limits": "The atoms are at rest and the interfaces abrupt. Each layer is taken as coherent and uniform, whether or not it could be grown so. This method's gaps are mostly too small, by up to about 0.3 eV in cubic III–V compounds, 0.5 in cubic II–VI ones and 0.9 in ZnO, so it can close a narrow gap that is really open. Real interfaces between families mix and dope each other, which is left out. Against the centre of the top levels in cells of 256 atoms, in r²SCAN without spin–orbit coupling, an alloy's valence edge was mostly within 0.04 eV, but up to 0.12 too low in alloys of very unlike anions, whose highest, partly localised level lay up to 0.18 above it. The small cell also mixes the valleys, so the conduction edge can lie 0.3 eV above the cell's lowest level, and is then uncertain by about 0.1.", "definition": "A barrier is the step in energy that a carrier meets in passing from the first layer into the second, as the mean of the superlattice's two interfaces. For electrons it is the second layer's conduction edge less the first's, and for holes the first layer's valence edge less the second's.", "barriers_eV": {"HSE06": {"electrons": -1.05, "holes": 1.119}, "HSE06 with spin–orbit coupling": {"electrons": -1.05, "holes": 1.189}}, "alignment_as_calculated": "of type II, with electrons in the second layer and holes in the first, whose edges lie 0.17 eV apart (within the method's error of touching)", "first_layer": {"material": "AlAs0.125Sb0.875", "cell": "one special quasirandom structure of 32 atoms", "unstrained_a_by_Vegards_law_A": 6.102, "mean_strain_in_plane_percent": -1.75, "strain_along_growth_axis_percent": 1.21, "mean_tensile_stress_in_plane_GPa": -2.2, "mean_bond_lengths_A": {"Al–As": 2.492, "Al–Sb": 2.642}, "band_gap_eV": {"HSE06": 1.387, "HSE06 with spin–orbit coupling": 1.217}, "HSE06_valleys_above_conduction_edge_eV": {"X": [0.2, 0.21, 0.0], "Δ": [0.22, 0.24, 0.06], "L": [0.66, 0.63, 0.33, 0.34], "Γ": [0.84]}, "splitting_of_top_two_valence_bands_from_its_parents_under_this_strain_eV": 0.139, "small_cells_own_highest_level_above_the_valence_edge_eV": 0.002, "structure_before_relaxing": {"cell_A": [[8.478, 0.0, 0.0], [0.0, 11.99, 0.0], [0.0, 0.0, 8.722]], "symbols": ["Al", "As", "Al", "Sb", "Al", "Sb", "Al", "As", "Al", "Sb", "Al", "Sb", "Al", "Sb", "Al", "Sb", "Al", "Sb", "Al", "Sb", "Al", "Sb", "Al", "Sb", "Al", "Sb", "Al", "Sb", "Al", "Sb", "Al", "Sb"], "positions_A": [[0.0, 0.0, 1.09], [0.0, 1.499, 3.271], [2.12, 2.998, 3.271], [2.12, 4.496, 1.09], [0.0, 0.0, 5.451], [0.0, 1.499, 7.631], [2.12, 2.998, 7.631], [2.12, 4.496, 5.451], [0.0, 5.995, 1.09], [0.0, 7.494, 3.271], [2.12, 8.992, 3.271], [2.12, 10.491, 1.09], [0.0, 5.995, 5.451], [0.0, 7.494, 7.631], [2.12, 8.992, 7.631], [2.12, 10.491, 5.451], [4.239, 0.0, 1.09], [4.239, 1.499, 3.271], [6.359, 2.998, 3.271], [6.359, 4.496, 1.09], [4.239, 0.0, 5.451], [4.239, 1.499, 7.631], [6.359, 2.998, 7.631], [6.359, 4.496, 5.451], [4.239, 5.995, 1.09], [4.239, 7.494, 3.271], [6.359, 8.992, 3.271], [6.359, 10.491, 1.09], [4.239, 5.995, 5.451], [4.239, 7.494, 7.631], [6.359, 8.992, 7.631], [6.359, 10.491, 5.451]]}, "structure_after_relaxing": {"cell_A": [[8.478, 0.0, 0.0], [0.0, 11.99, 0.0], [0.0, 0.0, 8.734]], "symbols": ["Al", "As", "Al", "Sb", "Al", "Sb", "Al", "As", "Al", "Sb", "Al", "Sb", "Al", "Sb", "Al", "Sb", "Al", "Sb", "Al", "Sb", "Al", "Sb", "Al", "Sb", "Al", "Sb", "Al", "Sb", "Al", "Sb", "Al", "Sb"], "positions_A": [[0.018, 0.132, 1.206], [0.028, 1.523, 3.296], [2.023, 3.01, 3.375], [2.103, 4.437, 1.105], [0.001, 0.11, 5.351], [0.021, 1.499, 7.629], [2.107, 3.098, 7.53], [2.098, 4.449, 5.433], [0.007, 6.008, 1.091], [0.016, 7.448, 3.298], [2.119, 9.008, 3.276], [2.097, 10.509, 1.11], [0.104, 5.913, 5.457], [0.016, 7.449, 7.618], [2.103, 9.033, 7.643], [2.096, 10.508, 5.443], [4.225, 0.045, 1.098], [4.224, 1.525, 3.293], [6.469, 2.925, 3.285], [6.375, 4.451, 1.116], [4.241, 0.018, 5.454], [4.214, 1.517, 7.626], [6.365, 3.013, 7.639], [6.371, 4.462, 5.439], [4.231, 5.981, 1.104], [4.221, 7.445, 3.297], [6.357, 8.982, 3.29], [6.382, 10.51, 1.11], [4.127, 5.889, 5.442], [4.222, 7.45, 7.619], [6.374, 9.008, 7.628], [6.384, 10.506, 5.442]]}}, "second_layer": {"material": "CdSe", "cell": "four atoms", "unstrained_a_by_Vegards_law_A": 6.115, "mean_strain_in_plane_percent": -1.96, "strain_along_growth_axis_percent": 2.2, "mean_tensile_stress_in_plane_GPa": -1.4, "mean_bond_lengths_A": {"Cd–Se": 2.634}, "band_gap_eV": {"HSE06": 1.455, "HSE06 with spin–orbit coupling": 1.356}, "HSE06_valleys_above_conduction_edge_eV": {"Γ": [0.0], "L": [1.99, 1.99, 1.7, 1.7], "X": [2.43, 2.43, 2.24], "Δ": [2.54, 2.54, 2.35]}, "r2SCAN_splitting_of_top_two_valence_bands_eV": 0.103, "structure_before_relaxing": {"cell_A": [[4.239, 0.0, 0.0], [0.0, 5.995, 0.0], [0.0, 0.0, 4.376]], "symbols": ["Cd", "Se", "Cd", "Se"], "positions_A": [[0.0, 0.0, 1.094], [0.0, 1.499, 3.282], [2.12, 2.998, 3.282], [2.12, 4.496, 1.094]]}, "structure_after_relaxing": {"cell_A": [[4.239, 0.0, 0.0], [0.0, 5.995, 0.0], [0.0, 0.0, 4.419]], "symbols": ["Cd", "Se", "Cd", "Se"], "positions_A": [[0.0, 0.029, 1.105], [-0.0, 1.469, 3.314], [2.12, 3.027, 3.314], [2.12, 4.467, 1.105]]}}, "superlattice_before_relaxing": {"cell_A": [[8.478, 0.0, 0.0], [0.0, 11.99, 0.0], [0.0, 0.0, 35.144]], "symbols": ["Al", "As", "Al", "Sb", "Al", "Sb", "Al", "As", "Al", "Sb", "Al", "Sb", "Al", "Sb", "Al", "Sb", "Al", "Sb", "Al", "Sb", "Al", "Sb", "Al", "Sb", "Al", "Sb", "Al", "Sb", "Al", "Sb", "Al", "Sb", "Al", "As", "Al", "Sb", "Al", "Sb", "Al", "As", "Al", "Sb", "Al", "Sb", "Al", "Sb", "Al", "Sb", "Al", "Sb", "Al", "Sb", "Al", "Sb", "Al", "Sb", "Al", "Sb", "Al", "Sb", "Al", "Sb", "Al", "Sb", "Cd", "Se", "Cd", "Se", "Cd", "Se", "Cd", "Se", "Cd", "Se", "Cd", "Se", "Cd", "Se", "Cd", "Se", "Cd", "Se", "Cd", "Se", "Cd", "Se", "Cd", "Se", "Cd", "Se", "Cd", "Se", "Cd", "Se", "Cd", "Se", "Cd", "Se", "Cd", "Se", "Cd", "Se", "Cd", "Se", "Cd", "Se", "Cd", "Se", "Cd", "Se", "Cd", "Se", "Cd", "Se", "Cd", "Se", "Cd", "Se", "Cd", "Se", "Cd", "Se", "Cd", "Se", "Cd", "Se", "Cd", "Se"], "positions_A": [[0.018, 0.132, 1.206], [0.028, 1.523, 3.296], [2.023, 3.01, 3.375], [2.103, 4.437, 1.105], [0.001, 0.11, 5.351], [0.021, 1.499, 7.629], [2.107, 3.098, 7.53], [2.098, 4.449, 5.433], [0.007, 6.008, 1.091], [0.016, 7.448, 3.298], [2.119, 9.008, 3.276], [2.097, 10.509, 1.11], [0.104, 5.913, 5.457], [0.016, 7.449, 7.618], [2.103, 9.033, 7.643], [2.096, 10.508, 5.443], [4.225, 0.045, 1.098], [4.224, 1.525, 3.293], [6.469, 2.925, 3.285], [6.375, 4.451, 1.116], [4.241, 0.018, 5.454], [4.214, 1.517, 7.626], [6.365, 3.013, 7.639], [6.371, 4.462, 5.439], [4.231, 5.981, 1.104], [4.221, 7.445, 3.297], [6.357, 8.982, 3.29], [6.382, 10.51, 1.11], [4.127, 5.889, 5.442], [4.222, 7.45, 7.619], [6.374, 9.008, 7.628], [6.384, 10.506, 5.442], [0.018, 0.132, 9.939], [0.028, 1.523, 12.03], [2.023, 3.01, 12.108], [2.103, 4.437, 9.839], [0.001, 0.11, 14.085], [0.021, 1.499, 16.363], [2.107, 3.098, 16.264], [2.098, 4.449, 14.167], [0.007, 6.008, 9.825], [0.016, 7.448, 12.032], [2.119, 9.008, 12.01], [2.097, 10.509, 9.844], [0.104, 5.913, 14.191], [0.016, 7.449, 16.352], [2.103, 9.033, 16.377], [2.096, 10.508, 14.176], [4.225, 0.045, 9.832], [4.224, 1.525, 12.027], [6.469, 2.925, 12.019], [6.375, 4.451, 9.85], [4.241, 0.018, 14.188], [4.214, 1.517, 16.359], [6.365, 3.013, 16.373], [6.371, 4.462, 14.173], [4.231, 5.981, 9.838], [4.221, 7.445, 12.031], [6.357, 8.982, 12.024], [6.382, 10.51, 9.844], [4.127, 5.889, 14.176], [4.222, 7.45, 16.353], [6.374, 9.008, 16.362], [6.384, 10.506, 14.176], [0.0, 0.029, 18.572], [0.0, 1.469, 20.782], [2.12, 3.027, 20.782], [2.12, 4.467, 18.572], [0.0, 0.029, 22.991], [0.0, 1.469, 25.201], [2.12, 3.027, 25.201], [2.12, 4.467, 22.991], [0.0, 0.029, 27.41], [0.0, 1.469, 29.62], [2.12, 3.027, 29.62], [2.12, 4.467, 27.41], [0.0, 0.029, 31.829], [0.0, 1.469, 34.039], [2.12, 3.027, 34.039], [2.12, 4.467, 31.829], [0.0, 6.024, 18.572], [0.0, 7.464, 20.782], [2.12, 9.022, 20.782], [2.12, 10.462, 18.572], [0.0, 6.024, 22.991], [0.0, 7.464, 25.201], [2.12, 9.022, 25.201], [2.12, 10.462, 22.991], [0.0, 6.024, 27.41], [0.0, 7.464, 29.62], [2.12, 9.022, 29.62], [2.12, 10.462, 27.41], [0.0, 6.024, 31.829], [0.0, 7.464, 34.039], [2.12, 9.022, 34.039], [2.12, 10.462, 31.829], [4.239, 0.029, 18.572], [4.239, 1.469, 20.782], [6.359, 3.027, 20.782], [6.359, 4.467, 18.572], [4.239, 0.029, 22.991], [4.239, 1.469, 25.201], [6.359, 3.027, 25.201], [6.359, 4.467, 22.991], [4.239, 0.029, 27.41], [4.239, 1.469, 29.62], [6.359, 3.027, 29.62], [6.359, 4.467, 27.41], [4.239, 0.029, 31.829], [4.239, 1.469, 34.039], [6.359, 3.027, 34.039], [6.359, 4.467, 31.829], [4.239, 6.024, 18.572], [4.239, 7.464, 20.782], [6.359, 9.022, 20.782], [6.359, 10.462, 18.572], [4.239, 6.024, 22.991], [4.239, 7.464, 25.201], [6.359, 9.022, 25.201], [6.359, 10.462, 22.991], [4.239, 6.024, 27.41], [4.239, 7.464, 29.62], [6.359, 9.022, 29.62], [6.359, 10.462, 27.41], [4.239, 6.024, 31.829], [4.239, 7.464, 34.039], [6.359, 9.022, 34.039], [6.359, 10.462, 31.829]]}, "superlattice_after_relaxing": {"cell_A": [[8.478, 0.0, 0.0], [0.0, 11.99, 0.0], [0.0, 0.0, 35.144]], "symbols": ["Al", "As", "Al", "Sb", "Al", "Sb", "Al", "As", "Al", "Sb", "Al", "Sb", "Al", "Sb", "Al", "Sb", "Al", "Sb", "Al", "Sb", "Al", "Sb", "Al", "Sb", "Al", "Sb", "Al", "Sb", "Al", "Sb", "Al", "Sb", "Al", "As", "Al", "Sb", "Al", "Sb", "Al", "As", "Al", "Sb", "Al", "Sb", "Al", "Sb", "Al", "Sb", "Al", "Sb", "Al", "Sb", "Al", "Sb", "Al", "Sb", "Al", "Sb", "Al", "Sb", "Al", "Sb", "Al", "Sb", "Cd", "Se", "Cd", "Se", "Cd", "Se", "Cd", "Se", "Cd", "Se", "Cd", "Se", "Cd", "Se", "Cd", "Se", "Cd", "Se", "Cd", "Se", "Cd", "Se", "Cd", "Se", "Cd", "Se", "Cd", "Se", "Cd", "Se", "Cd", "Se", "Cd", "Se", "Cd", "Se", "Cd", "Se", "Cd", "Se", "Cd", "Se", "Cd", "Se", "Cd", "Se", "Cd", "Se", "Cd", "Se", "Cd", "Se", "Cd", "Se", "Cd", "Se", "Cd", "Se", "Cd", "Se", "Cd", "Se", "Cd", "Se"], "positions_A": [[0.012, 0.273, 1.218], [0.03, 1.717, 3.278], [2.023, 3.211, 3.431], [2.097, 4.609, 1.179], [0.0, 0.293, 5.329], [0.02, 1.686, 7.607], [2.107, 3.284, 7.556], [2.099, 4.645, 5.472], [0.002, 6.155, 1.016], [0.019, 7.627, 3.228], [2.122, 9.197, 3.303], [2.099, 10.683, 1.142], [0.103, 6.106, 5.414], [0.016, 7.637, 7.589], [2.103, 9.222, 7.671], [2.097, 10.693, 5.468], [4.233, 0.187, 1.061], [4.221, 1.72, 3.238], [6.469, 3.12, 3.308], [6.381, 4.61, 1.128], [4.241, 0.208, 5.41], [4.216, 1.702, 7.595], [6.366, 3.202, 7.663], [6.371, 4.652, 5.462], [4.237, 6.11, 1.064], [4.219, 7.621, 3.244], [6.356, 9.154, 3.346], [6.382, 10.689, 1.2], [4.129, 6.08, 5.41], [4.222, 7.641, 7.592], [6.374, 9.195, 7.661], [6.383, 10.691, 5.479], [0.015, 0.317, 9.911], [0.025, 1.715, 11.985], [2.025, 3.193, 12.126], [2.103, 4.628, 9.859], [-0.002, 0.308, 14.023], [0.016, 1.686, 16.275], [2.114, 3.249, 16.283], [2.096, 4.628, 14.192], [0.008, 6.198, 9.8], [0.016, 7.637, 12.01], [2.12, 9.2, 12.06], [2.097, 10.693, 9.877], [0.105, 6.101, 14.165], [0.022, 7.598, 16.335], [2.108, 9.161, 16.419], [2.091, 10.702, 14.241], [4.224, 0.231, 9.803], [4.225, 1.706, 12.0], [6.465, 3.115, 12.054], [6.375, 4.642, 9.877], [4.243, 0.21, 14.163], [4.218, 1.692, 16.333], [6.361, 3.173, 16.439], [6.371, 4.643, 14.23], [4.23, 6.171, 9.807], [4.22, 7.633, 11.999], [6.356, 9.17, 12.063], [6.38, 10.695, 9.874], [4.125, 6.064, 14.127], [4.216, 7.612, 16.278], [6.37, 9.116, 16.371], [6.388, 10.693, 14.226], [0.009, -0.033, 18.411], [0.002, 1.242, 20.754], [2.118, 2.802, 20.684], [2.123, 4.337, 18.471], [0.002, -0.164, 22.995], [0.003, 1.263, 25.216], [2.118, 2.834, 25.157], [2.119, 4.245, 22.918], [-0.0, -0.158, 27.452], [0.002, 1.256, 29.691], [2.117, 2.829, 29.612], [2.119, 4.256, 27.391], [-0.0, -0.191, 31.922], [-0.004, 1.324, 34.151], [2.116, 2.947, 34.151], [2.125, 4.257, 31.837], [0.003, 5.956, 18.515], [-0.006, 7.265, 20.815], [2.121, 8.8, 20.758], [2.122, 10.317, 18.55], [0.002, 5.812, 23.018], [-0.0, 7.26, 25.217], [2.119, 8.825, 25.179], [2.118, 10.26, 22.963], [0.002, 5.822, 27.433], [0.001, 7.258, 29.648], [2.118, 8.822, 29.597], [2.117, 10.264, 27.395], [0.003, 5.802, 31.856], [-0.004, 7.342, 34.049], [2.113, 8.975, 34.148], [2.118, 10.248, 31.819], [4.231, -0.026, 18.46], [4.236, 1.248, 20.79], [6.359, 2.791, 20.75], [6.352, 4.339, 18.567], [4.238, -0.173, 23.015], [4.237, 1.27, 25.218], [6.361, 2.825, 25.177], [6.359, 4.252, 22.957], [4.239, -0.167, 27.435], [4.237, 1.265, 29.654], [6.362, 2.82, 29.596], [6.359, 4.262, 27.393], [4.241, -0.199, 31.858], [4.243, 1.325, 34.057], [6.362, 2.955, 34.103], [6.354, 4.266, 31.803], [4.235, 5.983, 18.475], [4.245, 7.26, 20.799], [6.357, 8.824, 20.723], [6.356, 10.315, 18.491], [4.237, 5.813, 23.01], [4.238, 7.258, 25.217], [6.358, 8.826, 25.17], [6.361, 10.261, 22.948], [4.237, 5.824, 27.442], [4.238, 7.259, 29.663], [6.36, 8.822, 29.603], [6.361, 10.261, 27.394], [4.238, 5.824, 31.891], [4.246, 7.339, 34.108], [6.369, 9.002, 34.182], [6.361, 10.245, 31.831]]}, "run_times": ["r²SCAN+rVV10 relaxation of a strained layer in VASP, 2 runs (4 to 32 atoms): 189 to 1,058 s each on 16 vCPUs (AMD EPYC).", "r²SCAN and HSE06 levels of a strained layer in VASP, 2 runs (4 to 32 atoms): 205 to 747 s each on 16 vCPUs (AMD EPYC, Intel Xeon).", "r²SCAN levels of a strained layer, without and with spin–orbit coupling, in VASP, 2 runs (4 to 32 atoms): 63 to 447 s each on 16 vCPUs (AMD EPYC).", "r²SCAN relaxation of the superlattice in VASP (128 atoms): 2,649 s on 60 vCPUs (AMD EPYC)."]}